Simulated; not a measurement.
{"formula": "CsNaSe3", "space_group": "Cmc2_1", "property": "Bader charges", "method": {"name": "r²SCAN+rVV10, with Bader's analysis of the density", "program": "our DFT code", "known_error": "In our tests on over 100 crystals, our DFT code's and VASP's mean charges of an element differed by 0.01 e in the median, and by about 0.3 e at most, in perchlorates, where our DFT code's match a calculation with all the electrons."}, "notes": ["Sites are numbered by element in the order of the structure's list, and are given only where an element's atoms differ by 0.05 e or more.", "A Bader charge is not an oxidation state: in a salt it's usually smaller, and in an alloy it also counts how the atoms share the space.", "Our own script averages the atoms' charges, and gives any maximum of the density on a bond between two like atoms of a non-metal or metalloid to those atoms.", "The remaining notes are on the crystal's structure and ground state.", "The gap in r²SCAN+rVV10 is typically 20 to 30% too narrow, by our tests."], "values": {"mean_charges_e": {"Cs": 0.77, "Na": 0.85, "Se": -0.54}, "charges_of_unlike_sites_e": {"Se1": -0.24, "Se2": -0.69}, "mean_basin_volumes_Å3": {"Cs": 36.2, "Na": 10.7, "Se": 36.2}}, "structure": {"cell": {"a": 7.638, "b": 10.135, "c": 8.031}, "sites": [["Cs", "4a", 0, 0.0018, 0], ["Na", "4a", 0, 0.36, 0.0343], ["Se", "4a", 0, 0.3375, 0.5829], ["Se", "8b", 0.2392, 0.2726, 0.7549]], "relaxed_in": "r²SCAN+rVV10", "starting_structure": "a calculated one, made by putting other elements into a structure from the Materials Project or the Crystallography Open Database and relaxing it with the learned potential PET-OMat"}, "ground_state": {"method": "r²SCAN+rVV10", "program": "our DFT code", "energy_above_hull_meV_per_atom": 25, "magnetic_order": "none"}, "run_times": {"this_property": ["Our DFT code, r²SCAN+rVV10 single point with Bader charges (10 atoms, 128 k-points): 31 s on 4 vCPUs (Intel Xeon)."]}}